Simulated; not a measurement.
{"series": "a molecule that takes the H off one passivated site (at H162, a dangling bond on Si, backed by two C and one N) in a stack of nitrided SiO₂ on 4H-SiC(11-20), by the molecule", "what_changes": "the molecule", "about": "These values are gathered from the members' own records, and the series may have further members that aren't given here. A pair of members is compared in the methods that have both. The methods disagree on it if two put it in opposite orders, each by more than any stated margin, and it's otherwise too close to tell if one is within that margin. Signs are counted likewise. A percentage is null where the mean size is within the margin. Agreement between methods doesn't show that they're right.", "quantities": [{"quantity": "the barrier from the start, in eV", "methods_and_checks": [{"for": ["HCl", "HF"], "about": "Plane-wave PAW DFT, with waves that fade out about a cutoff of 510 eV and end at 561, the one k-point (¼, ¼, ¼) and 0.01 eV of Gaussian smearing. A learned potential proposed each route, and r²SCAN and HSE06 each relaxed its ends and its elastic band, unless a member's note says otherwise. The other hybrids are single points on HSE06's path, and the other functionals on r²SCAN's. Each member has its own lowest route, so the partner atoms can differ, as well as what the series changes. A route has a start and an end. Each is this route's own local minimum, with the reactants or the products side by side, and their lowest form can lie well under it. A site alone was relaxed once from the clean stack's structure, with no search for lower forms. Against 10 measured activation energies of H₂'s reaction with dangling bonds and of the H's loss, with zero-point terms, HSE06 was 0.35 eV off on average (16% of their size). That missed our marks, but beat predicting no change between like cases. The others' mean misses were: HISS 0.36 eV (17%), r²SCAN 0.39 eV (18%). At the Si and Ge of a channel, its barriers counted from H₂ in the gas were on average 0.33 eV too low (21%), and its energies to free an H atom 0.48 eV too high (18%). Some of the measured barriers count from H₂ dissolved in the oxide, which could move that first error by 0.1 eV (6%) either way. Those are all in Si, SiGe, SiC or SiO₂, and no other material's, passivant's or step's energy was checked."}, {"for": ["H₂", "H₂O", "NH₃"], "about": "Plane-wave PAW DFT, with waves that fade out about a cutoff of 510 eV and end at 561, the one k-point (¼, ¼, ¼) and 0.01 eV of Gaussian smearing. A learned potential proposed each route, and r²SCAN and HSE06 each relaxed its ends and its elastic band, unless a member's note says otherwise. The other hybrids are single points on HSE06's path, and the other functionals on r²SCAN's. Each member has its own lowest route, so the partner atoms can differ, as well as what the series changes. A route has a start and an end. Each is this route's own local minimum, with the reactants or the products side by side, and their lowest form can lie well under it. Against 10 measured activation energies of H₂'s reaction with dangling bonds and of the H's loss, with zero-point terms, HSE06 was 0.35 eV off on average (16% of their size). That missed our marks, but beat predicting no change between like cases. The others' mean misses were: HISS 0.36 eV (17%), r²SCAN 0.39 eV (18%). At the Si and Ge of a channel, its barriers counted from H₂ in the gas were on average 0.33 eV too low (21%), and its energies to free an H atom 0.48 eV too high (18%). Some of the measured barriers count from H₂ dissolved in the oxide, which could move that first error by 0.1 eV (6%) either way. Those are all in Si, SiGe, SiC or SiO₂, and no other material's, passivant's or step's energy was checked."}], "members": [{"member": "HCl", "HSE06": 0.71, "HISS": 0.87, "r²SCAN": 0.62, "r²SCAN+rVV10": 0.6, "RPBE": 0.54}, {"member": "HF", "note": "In HSE06 the program warned that an end may lie above its minimum, which would make the barrier from it too low. In r²SCAN another route's end, with the products placed otherwise, lies 0.36 eV under this one's, so the barrier from there is that much higher.", "HSE06": 1.28, "HISS": 1.4, "r²SCAN": 1.21, "r²SCAN+rVV10": 1.2, "RPBE": 1.11}, {"member": "H₂", "note": "In HSE06 and r²SCAN the program warned that an end may lie above its minimum, which would make the barrier from it too low. In HSE06 the path dips at least 0.06 eV under its start on that side of the top, so the barrier from that dip is higher.", "HSE06": 2.13, "HISS": 2.33, "r²SCAN": 2.09, "r²SCAN+rVV10": 2.08, "RPBE": 1.95}, {"member": "H₂O", "HSE06": 1.1, "HISS": 1.28, "r²SCAN": 1.07, "r²SCAN+rVV10": 1.04, "RPBE": 0.92}, {"member": "NH₃", "note": "In HSE06 and r²SCAN the step between the relaxed ends differs from its name, as Si157–N253 is bonded at both ends.", "HSE06": 0.84, "HISS": 0.92, "r²SCAN": 0.87, "r²SCAN+rVV10": 0.87, "RPBE": 0.81}], "agreement": {"margin": 0.05, "all methods": {"on_each_member's_sign": {"agree": 5, "disagree": 0}, "on_each_pair's_order": {"agree": 9, "disagree": 0, "too_close_to_tell": 1}}, "HISS against HSE06": {"on_each_member's_sign": {"agree": 5, "disagree": 0}, "on_each_pair's_order": {"agree": 9, "disagree": 0, "too_close_to_tell": 1}, "mean_difference": 0.148, "mean_absolute_difference_as_percent_of_the_mean_size": 12.2, "mean_absolute_difference_in_changes_between_members_as_percent_of_their_mean_size": 9.1}, "r²SCAN against HSE06": {"on_each_member's_sign": {"agree": 5, "disagree": 0}, "on_each_pair's_order": {"agree": 10, "disagree": 0}, "mean_difference": -0.04, "mean_absolute_difference_as_percent_of_the_mean_size": 4.3, "mean_absolute_difference_in_changes_between_members_as_percent_of_their_mean_size": 8.5}, "r²SCAN+rVV10 against HSE06": {"on_each_member's_sign": {"agree": 5, "disagree": 0}, "on_each_pair's_order": {"agree": 10, "disagree": 0}, "mean_difference": -0.054, "mean_absolute_difference_as_percent_of_the_mean_size": 5.4, "mean_absolute_difference_in_changes_between_members_as_percent_of_their_mean_size": 9.5}, "RPBE against HSE06": {"on_each_member's_sign": {"agree": 5, "disagree": 0}, "on_each_pair's_order": {"agree": 10, "disagree": 0}, "mean_difference": -0.146, "mean_absolute_difference_as_percent_of_the_mean_size": 12.0, "mean_absolute_difference_in_changes_between_members_as_percent_of_their_mean_size": 9.5}}}, {"quantity": "the reverse barrier, in eV", "methods_and_checks": [{"for": ["HCl", "HF"], "about": "Plane-wave PAW DFT, with waves that fade out about a cutoff of 510 eV and end at 561, the one k-point (¼, ¼, ¼) and 0.01 eV of Gaussian smearing. A learned potential proposed each route, and r²SCAN and HSE06 each relaxed its ends and its elastic band, unless a member's note says otherwise. The other hybrids are single points on HSE06's path, and the other functionals on r²SCAN's. Each member has its own lowest route, so the partner atoms can differ, as well as what the series changes. A route has a start and an end. Each is this route's own local minimum, with the reactants or the products side by side, and their lowest form can lie well under it. A site alone was relaxed once from the clean stack's structure, with no search for lower forms. Against 10 measured activation energies of H₂'s reaction with dangling bonds and of the H's loss, with zero-point terms, HSE06 was 0.35 eV off on average (16% of their size). That missed our marks, but beat predicting no change between like cases. The others' mean misses were: HISS 0.36 eV (17%), r²SCAN 0.39 eV (18%). At the Si and Ge of a channel, its barriers counted from H₂ in the gas were on average 0.33 eV too low (21%), and its energies to free an H atom 0.48 eV too high (18%). Some of the measured barriers count from H₂ dissolved in the oxide, which could move that first error by 0.1 eV (6%) either way. Those are all in Si, SiGe, SiC or SiO₂, and no other material's, passivant's or step's energy was checked."}, {"for": ["H₂", "H₂O", "NH₃"], "about": "Plane-wave PAW DFT, with waves that fade out about a cutoff of 510 eV and end at 561, the one k-point (¼, ¼, ¼) and 0.01 eV of Gaussian smearing. A learned potential proposed each route, and r²SCAN and HSE06 each relaxed its ends and its elastic band, unless a member's note says otherwise. The other hybrids are single points on HSE06's path, and the other functionals on r²SCAN's. Each member has its own lowest route, so the partner atoms can differ, as well as what the series changes. A route has a start and an end. Each is this route's own local minimum, with the reactants or the products side by side, and their lowest form can lie well under it. Against 10 measured activation energies of H₂'s reaction with dangling bonds and of the H's loss, with zero-point terms, HSE06 was 0.35 eV off on average (16% of their size). That missed our marks, but beat predicting no change between like cases. The others' mean misses were: HISS 0.36 eV (17%), r²SCAN 0.39 eV (18%). At the Si and Ge of a channel, its barriers counted from H₂ in the gas were on average 0.33 eV too low (21%), and its energies to free an H atom 0.48 eV too high (18%). Some of the measured barriers count from H₂ dissolved in the oxide, which could move that first error by 0.1 eV (6%) either way. Those are all in Si, SiGe, SiC or SiO₂, and no other material's, passivant's or step's energy was checked."}], "members": [{"member": "HCl", "HSE06": 1.68, "HISS": 1.84, "r²SCAN": 1.66, "r²SCAN+rVV10": 1.66, "RPBE": 1.6}, {"member": "HF", "note": "In HSE06 the program warned that an end may lie above its minimum, which would make the barrier from it too low. In r²SCAN another route's end, with the products placed otherwise, lies 0.36 eV under this one's, so the barrier from there is that much higher.", "HSE06": 1.82, "HISS": 2.01, "r²SCAN": 1.83, "r²SCAN+rVV10": 1.82, "RPBE": 1.64}, {"member": "H₂", "note": "In HSE06 and r²SCAN the program warned that an end may lie above its minimum, which would make the barrier from it too low. In HSE06 the path dips at least 0.06 eV under its start on that side of the top, so the barrier from that dip is higher.", "HSE06": 1.8, "HISS": 2.0, "r²SCAN": 1.77, "r²SCAN+rVV10": 1.76, "RPBE": 1.65}, {"member": "H₂O", "HSE06": 1.45, "HISS": 1.63, "r²SCAN": 1.5, "r²SCAN+rVV10": 1.49, "RPBE": 1.38}, {"member": "NH₃", "note": "In HSE06 and r²SCAN the step between the relaxed ends differs from its name, as Si157–N253 is bonded at both ends.", "HSE06": 1.42, "HISS": 1.58, "r²SCAN": 1.56, "r²SCAN+rVV10": 1.55, "RPBE": 1.39}], "agreement": {"margin": 0.05, "all methods": {"on_each_member's_sign": {"agree": 5, "disagree": 0}, "on_each_pair's_order": {"agree": 6, "disagree": 0, "too_close_to_tell": 4}}, "HISS against HSE06": {"on_each_member's_sign": {"agree": 5, "disagree": 0}, "on_each_pair's_order": {"agree": 8, "disagree": 0, "too_close_to_tell": 2}, "mean_difference": 0.178, "mean_absolute_difference_as_percent_of_the_mean_size": 10.9, "mean_absolute_difference_in_changes_between_members_as_percent_of_their_mean_size": 9.6}, "r²SCAN against HSE06": {"on_each_member's_sign": {"agree": 5, "disagree": 0}, "on_each_pair's_order": {"agree": 8, "disagree": 0, "too_close_to_tell": 2}, "mean_difference": 0.03, "mean_absolute_difference_as_percent_of_the_mean_size": 3.1, "mean_absolute_difference_in_changes_between_members_as_percent_of_their_mean_size": 35.7}, "r²SCAN+rVV10 against HSE06": {"on_each_member's_sign": {"agree": 5, "disagree": 0}, "on_each_pair's_order": {"agree": 8, "disagree": 0, "too_close_to_tell": 2}, "mean_difference": 0.022, "mean_absolute_difference_as_percent_of_the_mean_size": 2.8, "mean_absolute_difference_in_changes_between_members_as_percent_of_their_mean_size": 34.8}, "RPBE against HSE06": {"on_each_member's_sign": {"agree": 5, "disagree": 0}, "on_each_pair's_order": {"agree": 6, "disagree": 0, "too_close_to_tell": 4}, "mean_difference": -0.102, "mean_absolute_difference_as_percent_of_the_mean_size": 6.2, "mean_absolute_difference_in_changes_between_members_as_percent_of_their_mean_size": 33.0}}}, {"quantity": "the reaction energy, in eV", "methods_and_checks": [{"for": ["HCl", "HF"], "about": "Plane-wave PAW DFT, with waves that fade out about a cutoff of 510 eV and end at 561, the one k-point (¼, ¼, ¼) and 0.01 eV of Gaussian smearing. A learned potential proposed each route, and r²SCAN and HSE06 each relaxed its ends and its elastic band, unless a member's note says otherwise. The other hybrids are single points on HSE06's path, and the other functionals on r²SCAN's. Each member has its own lowest route, so the partner atoms can differ, as well as what the series changes. A route has a start and an end. Each is this route's own local minimum, with the reactants or the products side by side, and their lowest form can lie well under it. A site alone was relaxed once from the clean stack's structure, with no search for lower forms. Against 10 measured activation energies of H₂'s reaction with dangling bonds and of the H's loss, with zero-point terms, HSE06 was 0.35 eV off on average (16% of their size). That missed our marks, but beat predicting no change between like cases. The others' mean misses were: HISS 0.36 eV (17%), r²SCAN 0.39 eV (18%). At the Si and Ge of a channel, its barriers counted from H₂ in the gas were on average 0.33 eV too low (21%), and its energies to free an H atom 0.48 eV too high (18%). Some of the measured barriers count from H₂ dissolved in the oxide, which could move that first error by 0.1 eV (6%) either way. Those are all in Si, SiGe, SiC or SiO₂, and no other material's, passivant's or step's energy was checked."}, {"for": ["H₂", "H₂O", "NH₃"], "about": "Plane-wave PAW DFT, with waves that fade out about a cutoff of 510 eV and end at 561, the one k-point (¼, ¼, ¼) and 0.01 eV of Gaussian smearing. A learned potential proposed each route, and r²SCAN and HSE06 each relaxed its ends and its elastic band, unless a member's note says otherwise. The other hybrids are single points on HSE06's path, and the other functionals on r²SCAN's. Each member has its own lowest route, so the partner atoms can differ, as well as what the series changes. A route has a start and an end. Each is this route's own local minimum, with the reactants or the products side by side, and their lowest form can lie well under it. Against 10 measured activation energies of H₂'s reaction with dangling bonds and of the H's loss, with zero-point terms, HSE06 was 0.35 eV off on average (16% of their size). That missed our marks, but beat predicting no change between like cases. The others' mean misses were: HISS 0.36 eV (17%), r²SCAN 0.39 eV (18%). At the Si and Ge of a channel, its barriers counted from H₂ in the gas were on average 0.33 eV too low (21%), and its energies to free an H atom 0.48 eV too high (18%). Some of the measured barriers count from H₂ dissolved in the oxide, which could move that first error by 0.1 eV (6%) either way. Those are all in Si, SiGe, SiC or SiO₂, and no other material's, passivant's or step's energy was checked."}], "members": [{"member": "HCl", "HSE06": -0.98, "HISS": -0.97, "r²SCAN": -1.04, "r²SCAN+rVV10": -1.05, "RPBE": -1.06}, {"member": "HF", "note": "In HSE06 the program warned that an end may lie above its minimum, which would make the barrier from it too low. In r²SCAN another route's end, with the products placed otherwise, lies 0.36 eV under this one's, so the barrier from there is that much higher.", "HSE06": -0.53, "HISS": -0.61, "r²SCAN": -0.63, "r²SCAN+rVV10": -0.62, "RPBE": -0.53}, {"member": "H₂", "note": "In HSE06 and r²SCAN the program warned that an end may lie above its minimum, which would make the barrier from it too low. In HSE06 the path dips at least 0.06 eV under its start on that side of the top, so the barrier from that dip is higher.", "HSE06": 0.33, "HISS": 0.33, "r²SCAN": 0.33, "r²SCAN+rVV10": 0.33, "RPBE": 0.3}, {"member": "H₂O", "HSE06": -0.35, "HISS": -0.35, "r²SCAN": -0.43, "r²SCAN+rVV10": -0.45, "RPBE": -0.46}, {"member": "NH₃", "note": "In HSE06 and r²SCAN the step between the relaxed ends differs from its name, as Si157–N253 is bonded at both ends.", "HSE06": -0.58, "HISS": -0.66, "r²SCAN": -0.69, "r²SCAN+rVV10": -0.68, "RPBE": -0.58}], "agreement": {"margin": 0.05, "all methods": {"on_each_member's_sign": {"agree": 5, "disagree": 0}, "on_each_pair's_order": {"agree": 9, "disagree": 0, "too_close_to_tell": 1}}, "HISS against HSE06": {"on_each_member's_sign": {"agree": 5, "disagree": 0}, "on_each_pair's_order": {"agree": 9, "disagree": 0, "too_close_to_tell": 1}, "mean_difference": -0.03, "mean_absolute_difference_as_percent_of_the_mean_size": 6.1, "mean_absolute_difference_in_changes_between_members_as_percent_of_their_mean_size": 9.1}, "r²SCAN against HSE06": {"on_each_member's_sign": {"agree": 5, "disagree": 0}, "on_each_pair's_order": {"agree": 9, "disagree": 0, "too_close_to_tell": 1}, "mean_difference": -0.07, "mean_absolute_difference_as_percent_of_the_mean_size": 12.6, "mean_absolute_difference_in_changes_between_members_as_percent_of_their_mean_size": 9.1}, "r²SCAN+rVV10 against HSE06": {"on_each_member's_sign": {"agree": 5, "disagree": 0}, "on_each_pair's_order": {"agree": 9, "disagree": 0, "too_close_to_tell": 1}, "mean_difference": -0.072, "mean_absolute_difference_as_percent_of_the_mean_size": 13.0, "mean_absolute_difference_in_changes_between_members_as_percent_of_their_mean_size": 8.1}, "RPBE against HSE06": {"on_each_member's_sign": {"agree": 5, "disagree": 0}, "on_each_pair's_order": {"agree": 9, "disagree": 0, "too_close_to_tell": 1}, "mean_difference": -0.044, "mean_absolute_difference_as_percent_of_the_mean_size": 7.9, "mean_absolute_difference_in_changes_between_members_as_percent_of_their_mean_size": 10.5}}}, {"quantity": "the top's height over the separated reactants, with the site neutral, any molecule in the gas and any carrier at the band edge of 4H-SiC, in eV", "methods_and_checks": [{"for": ["HCl", "HF"], "about": "Plane-wave PAW DFT, with waves that fade out about a cutoff of 510 eV and end at 561, the one k-point (¼, ¼, ¼) and 0.01 eV of Gaussian smearing. A learned potential proposed each route, and r²SCAN and HSE06 each relaxed its ends and its elastic band, unless a member's note says otherwise. The other hybrids are single points on HSE06's path, and the other functionals on r²SCAN's. Each member has its own lowest route, so the partner atoms can differ, as well as what the series changes. A route has a start and an end. Each is this route's own local minimum, with the reactants or the products side by side, and their lowest form can lie well under it. A site alone was relaxed once from the clean stack's structure, with no search for lower forms. Against 10 measured activation energies of H₂'s reaction with dangling bonds and of the H's loss, with zero-point terms, HSE06 was 0.35 eV off on average (16% of their size). That missed our marks, but beat predicting no change between like cases. The others' mean misses were: HISS 0.36 eV (17%), r²SCAN 0.39 eV (18%). At the Si and Ge of a channel, its barriers counted from H₂ in the gas were on average 0.33 eV too low (21%), and its energies to free an H atom 0.48 eV too high (18%). Some of the measured barriers count from H₂ dissolved in the oxide, which could move that first error by 0.1 eV (6%) either way. Those are all in Si, SiGe, SiC or SiO₂, and no other material's, passivant's or step's energy was checked."}, {"for": ["H₂", "H₂O", "NH₃"], "about": "Plane-wave PAW DFT, with waves that fade out about a cutoff of 510 eV and end at 561, the one k-point (¼, ¼, ¼) and 0.01 eV of Gaussian smearing. A learned potential proposed each route, and r²SCAN and HSE06 each relaxed its ends and its elastic band, unless a member's note says otherwise. The other hybrids are single points on HSE06's path, and the other functionals on r²SCAN's. Each member has its own lowest route, so the partner atoms can differ, as well as what the series changes. A route has a start and an end. Each is this route's own local minimum, with the reactants or the products side by side, and their lowest form can lie well under it. Against 10 measured activation energies of H₂'s reaction with dangling bonds and of the H's loss, with zero-point terms, HSE06 was 0.35 eV off on average (16% of their size). That missed our marks, but beat predicting no change between like cases. The others' mean misses were: HISS 0.36 eV (17%), r²SCAN 0.39 eV (18%). At the Si and Ge of a channel, its barriers counted from H₂ in the gas were on average 0.33 eV too low (21%), and its energies to free an H atom 0.48 eV too high (18%). Some of the measured barriers count from H₂ dissolved in the oxide, which could move that first error by 0.1 eV (6%) either way. Those are all in Si, SiGe, SiC or SiO₂, and no other material's, passivant's or step's energy was checked."}], "members": [{"member": "HCl", "HSE06": 2.3, "HISS": 2.32, "r²SCAN": 1.96, "r²SCAN+rVV10": 1.63, "RPBE": 2.89}, {"member": "HF", "note": "In HSE06 the program warned that an end may lie above its minimum, which would make the barrier from it too low. In r²SCAN another route's end, with the products placed otherwise, lies 0.36 eV under this one's, so the barrier from there is that much higher.", "HSE06": 1.55, "HISS": 1.61, "r²SCAN": 1.27, "r²SCAN+rVV10": 1.1, "RPBE": 1.78}, {"member": "H₂", "note": "In HSE06 and r²SCAN the program warned that an end may lie above its minimum, which would make the barrier from it too low. In HSE06 the path dips at least 0.06 eV under its start on that side of the top, so the barrier from that dip is higher.", "HSE06": 2.66, "HISS": 2.78, "r²SCAN": 2.57, "r²SCAN+rVV10": 2.46, "RPBE": 2.84}, {"member": "H₂O", "HSE06": 1.65, "HISS": 1.71, "r²SCAN": 1.4, "r²SCAN+rVV10": 1.16, "RPBE": 2.08}, {"member": "NH₃", "note": "In HSE06 and r²SCAN the step between the relaxed ends differs from its name, as Si157–N253 is bonded at both ends.", "HSE06": 1.76, "HISS": 1.79, "r²SCAN": 1.57, "r²SCAN+rVV10": 1.29, "RPBE": 2.35}], "agreement": {"margin": 0.05, "all methods": {"on_each_member's_sign": {"agree": 5, "disagree": 0}, "on_each_pair's_order": {"agree": 9, "disagree": 0, "too_close_to_tell": 1}}, "HISS against HSE06": {"on_each_member's_sign": {"agree": 5, "disagree": 0}, "on_each_pair's_order": {"agree": 10, "disagree": 0}, "mean_difference": 0.058, "mean_absolute_difference_as_percent_of_the_mean_size": 2.9, "mean_absolute_difference_in_changes_between_members_as_percent_of_their_mean_size": 8.0}, "r²SCAN against HSE06": {"on_each_member's_sign": {"agree": 5, "disagree": 0}, "on_each_pair's_order": {"agree": 10, "disagree": 0}, "mean_difference": -0.23, "mean_absolute_difference_as_percent_of_the_mean_size": 11.6, "mean_absolute_difference_in_changes_between_members_as_percent_of_their_mean_size": 20.6}, "r²SCAN+rVV10 against HSE06": {"on_each_member's_sign": {"agree": 5, "disagree": 0}, "on_each_pair's_order": {"agree": 10, "disagree": 0}, "mean_difference": -0.456, "mean_absolute_difference_as_percent_of_the_mean_size": 23.0, "mean_absolute_difference_in_changes_between_members_as_percent_of_their_mean_size": 34.1}, "RPBE against HSE06": {"on_each_member's_sign": {"agree": 5, "disagree": 0}, "on_each_pair's_order": {"agree": 9, "disagree": 0, "too_close_to_tell": 1}, "mean_difference": 0.404, "mean_absolute_difference_as_percent_of_the_mean_size": 20.4, "mean_absolute_difference_in_changes_between_members_as_percent_of_their_mean_size": 41.1}}}]}